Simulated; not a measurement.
{"formula": "Sc3WB7", "space_group": "Cmcm", "property": "electric field gradients and quadrupole couplings", "method": {"name": "r²SCAN", "program": "dft", "known_error": "In our tests on 74 crystals, 83 quadrupole couplings of various elements lay typically 10% from the measured ones, and within 25% four times in five, though small ones can be far off."}, "notes": ["The gradients are for atoms at rest. Vzz is the tensor's principal value of largest size. A coupling is the size of eQVzz/h, for the isotope's tabulated quadrupole moment Q (Stone, IAEA, INDC(NDS)-0833, 2021). A site's number counts its element's sites in the structure's order.", "Spin–orbit coupling is left out, which can move the gradients at and beside W. In our tests it moved some heavy elements' by next to nothing, and Bi's in Bi₂Se₃ by over half.", "We haven't compared a gradient at W with measurement, so the known error doesn't cover it."], "caution": "Some of these results are doubtful; see the notes after them.", "structure": {"cell": {"a": 3.309, "b": 15.102, "c": 9.167}, "sites": [["Sc", "4c", 0, 0.2457, 0.25], ["Sc", "8f", 0, 0.1077, 0.5566], ["W", "4c", 0, 0.051, 0.25], ["B", "4c", 0, 0.4438, 0.25], ["B", "8f", 0, 0.2714, 0.5329], ["B", "8f", 0, 0.3638, 0.6467], ["B", "8f", 0, 0.484, 0.59]], "relaxed_in": "r²SCAN", "starting_structure": "a calculated one from the Alexandria database"}, "values": {"sites": {"Sc1": {"Vzz_1e21_V_per_m2": -0.73, "asymmetry": 0.94, "isotope": "45Sc", "quadrupole_coupling_size_MHz": 3.86, "highest_NQR_line_MHz": 0.748}, "Sc2": {"Vzz_1e21_V_per_m2": -1.21, "asymmetry": 0.7, "isotope": "45Sc", "quadrupole_coupling_size_MHz": 6.44, "highest_NQR_line_MHz": 1.31}, "W": {"Vzz_1e21_V_per_m2": 25.2, "asymmetry": 0.38}, "B1": {"Vzz_1e21_V_per_m2": 0.25, "asymmetry": 0.37, "Vzz_axis": "along c", "isotope": "11B", "quadrupole_coupling_size_MHz": 0.249, "highest_NQR_line_MHz": 0.127}, "B2": {"Vzz_1e21_V_per_m2": -0.44, "asymmetry": 0.09, "Vzz_axis": "towards a neighbouring B", "isotope": "11B", "quadrupole_coupling_size_MHz": 0.433, "highest_NQR_line_MHz": 0.217}, "B3": {"Vzz_1e21_V_per_m2": 0.73, "asymmetry": 0.86, "Vzz_axis": "at 89° to its shortest bond (to B)", "isotope": "11B", "quadrupole_coupling_size_MHz": 0.716, "highest_NQR_line_MHz": 0.399}, "B4": {"Vzz_1e21_V_per_m2": 0.61, "asymmetry": 0.92, "Vzz_axis": "at 86° to its shortest bond (to B)", "isotope": "11B", "quadrupole_coupling_size_MHz": 0.594, "highest_NQR_line_MHz": 0.336}}}, "ground_state": {"method": "r²SCAN", "program": "dft", "energy_above_hull_meV_per_atom": 62, "magnetic_order": "none"}, "notes_on_the_results": {"notes": ["By Löwdin's projections, B2's p orbital along the axis of Vzz holds 0.88 electrons, and the two across it 0.90 each on average; B3's p orbital along the axis of Vzz holds 0.80 electrons, and the two across it 0.91 each on average; B4's p orbital along the axis of Vzz holds 0.82 electrons, and the two across it 0.92 each on average. These counts move charge from anions to cations, so they compare only between sites with like neighbours, and to about 0.03 electron. In our tests an imbalance of under 0.2 electron followed the gradient poorly.", "At Sc1, Sc2 and W, a coarser mesh of k-points may change the gradient by up to a quarter, or by 0.04 × 10²¹ V/m² where it is small.", "Where the asymmetry is near 1, Vzz's sign and axis say little."]}, "run_times": {"this_property": ["r²SCAN single point with electric field gradients, 2 runs (22 atoms): 7 s (450 k-points) and 25 s (900 k-points) on 16 vCPUs.", "r²SCAN single point (22 atoms, 450 k-points): 26 s on 16 vCPUs (Intel Xeon).", "Together these used 15 vCPU-minutes."]}}